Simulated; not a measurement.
{"formula": "BaFeCoAs2", "space_group": "I-4m2", "property": "Bader charges", "method": {"name": "r²SCAN, with Bader's analysis of the density", "program": "our DFT code", "known_error": "In our tests on over 100 crystals, our DFT code's and VASP's mean charges of an element differed by 0.01 e in the median, and by about 0.3 e at most, in perchlorates, where our DFT code's match a calculation with all the electrons."}, "notes": ["A Bader charge is not an oxidation state: in a salt it's usually smaller, and in an alloy it also counts how the atoms share the space.", "Our own script averages the atoms' charges, and gives any maximum of the density on a bond between two like atoms of a non-metal or metalloid to those atoms.", "Electrons between the atoms, as in an electride, count as an atom's unless the density has a maximum there.", "The remaining notes are on the crystal's structure and ground state.", "r²SCAN puts the magnetic metals Cr, Fe and Co too low in energy beside many of their compounds, so one that has been made can seem unstable, most of all where that element is among its competing phases.", "r²SCAN can give a metal moments that are too large, or that the real one lacks, and can choose the wrong order."], "caution": "The crystal's structure or ground state is in some doubt; see the notes after the results.", "values": {"mean_charges_e": {"Ba": 1.32, "Fe": 0.57, "Co": 0.22, "As": -1.05}, "mean_basin_volumes_Å3": {"Ba": 26.2, "Fe": 12.8, "Co": 13.7, "As": 25.5}}, "structure": {"cell": {"a": 3.998, "c": 12.99}, "sites": [["Ba", "2a", 0, 0, 0], ["Fe", "2c", 0, 0.5, 0.25], ["Co", "2d", 0, 0.5, 0.75], ["As", "4e", 0, 0, 0.3522]], "relaxed_in": "r²SCAN", "starting_structure": "a calculated one from the Alexandria database"}, "ground_state": {"method": "r²SCAN", "program": "our DFT code", "energy_above_hull_meV_per_atom": 48, "magnetic_order": "antiferromagnetic"}, "notes_on_the_results": {"notes": ["The remaining notes are on the crystal's structure and ground state.", "In its magnetic order, a distortion strains the crystal by up to 1.2%, which is averaged out in the structure that is given."]}, "run_times": {"this_property": ["Our DFT code, r²SCAN single point with Bader charges (10 atoms, 512 k-points, spin-polarised): 95 s on 16 vCPUs (AMD EPYC)."]}}